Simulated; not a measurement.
{"formula": "U6Ni", "space_group": "I4/mcm", "property": "magnetic ground state among collinear orders", "method": {"name": "r²SCAN", "program": "dft", "known_error": "On compounds of Ce, Yb and the actinides in our tests, it told rightly whether a magnet has a net moment or is an antiferromagnet in 29 of 41, and gave moments to 30 of 43 that have no magnetic order. Its competing phases and elements may have used any of our builds. Put on one zero, their energies agreed within 0.13 meV per atom in nine of ten, but about one magnetic run in fifty ended in another state."}, "notes": ["The moments are spins alone, and a site's is that within a sphere whose radius is about 0.4 of its atom's shortest bond.", "A label such as U1 counts that element's sites, in the structure's order.", "The values with spin–orbit coupling rest on a further run, with no atom moved and the spins started along c. All the others leave it out. A small change in an actinide's spin doesn't show that the coupling matters little.", "The polarisation is averaged over about 0.1 eV.", "A partly filled 5f shell has several states in r²SCAN, and a calculation can end in one that is up to 0.1 eV per atom above the lowest, with another gap and another ranking of the magnetic orders. In our tests, r²SCAN's volumes for metals with moments on uranium ran from 4% too small to 7% too large.", "The moments on uranium are the spins alone, without the orbital moment, which opposes the spin and is usually as large or larger. The real moments on uranium, and their order, may be quite different, and in many such metals they vanish.", "DFT can miss strong correlation in the 5f bands of uranium, so the real states at the Fermi level may be quite different.", "r²SCAN can give a metal moments that are too large, or that the real one lacks, and can choose the wrong order."], "caution": "Some of these results are doubtful; see the notes after them.", "values": {"magnetic_order": "ferromagnetic", "kind_of_order_is_decided_in_this_method": false, "net_moment_μB_per_formula_unit": 1.56, "magnetisation_T": 0.14, "site_moments_μB": {"U1": 0.92, "U2": -0.13}, "spin_polarisation_at_fermi_level_percent": 13, "with_spin_orbit": {"sizes_of_spin_moments_μB": {"U": {"from": 0.04, "to": 0.72}}, "net_spin_moment_μB_per_formula_unit": 1.52}, "without_it_on_the_same_k_points": {"sizes_of_spin_moments_μB": {"U": {"from": 0.13, "to": 0.89}}, "net_spin_moment_μB_per_formula_unit": 1.46}, "list_of_orders": [{"order": "parallel spins", "energy_meV_per_magnetic_atom": 0}, {"order": "spins opposed in none of the U2–U2 pairs at 2.53 Å, all of the U1–U2 pairs at 2.86 Å, none of the U1–U1 pairs at 3.19 Å and half at 5.20 Å", "energy_meV_per_magnetic_atom": 3.4}, {"order": "spins opposed in none of the U1–U1 pairs at 3.19 Å and all at 5.20 Å", "energy_meV_per_magnetic_atom": 7.7}]}, "structure": {"cell": {"a": 10.29, "c": 5.069}, "sites": [["U", "8h", 0.0943, 0.5943, 0], ["U", "16k", 0.1096, 0.2163, 0], ["Ni", "4a", 0, 0, 0.25]], "relaxed_in": "r²SCAN", "starting_structure": "a measured one from the Crystallography Open Database"}, "ground_state": {"method": "r²SCAN", "program": "dft", "energy_above_hull_meV_per_atom": 69}, "notes_on_the_results": {"notes": ["By their coarse meshes of k-points, the list's energies can be several meV off.", "The magnetic order is undecided, since the lowest states are too close to rank with confidence. One of them has opposed spins and no net moment, and the values are for another.", "This is the lowest state found from 12 collinear starts. The list's distances and energies, per magnetic atom, are from rougher runs with fewer k-points, on the structure relaxed from parallel spins. With the two compared states relaxed and with the full k-points, the best other state lies 2.3 meV per magnetic atom higher. The list leaves out further states, from +10.9 up. The atoms that count as magnetic here are 1/3 of the U."]}}